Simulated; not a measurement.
{"formula": "ZnMoF6", "space_group": "C2/m", "property": "effective masses", "method": {"name": "r²SCAN+U+rVV10 without spin–orbit coupling or phonons, as the bare bands' conductivity masses, averaged over each edge's carriers at 300 K", "program": "The DFT code and BoltzTraP2 26.3.1"}, "notes": ["A carrier's mass is the harmonic mean over directions.", "The distance to the next band is the least at one k-point, among the states within 0.1 eV of the edge.", "The moments are held in their order, which a real crystal may have lost at 300 K. Another order, even of nearly the same energy, can halve or double a heavy mass.", "Values are capped at 50 mₑ. A heavier mass is only rough, and the interpolation's noise can make it far too light.", "These masses can depend strongly on the U, and with the same U two codes differed by a quarter in one of our tests. Real carriers in such a crystal may hop as small polarons, which are left out.", "The remaining notes are on the crystal's structure and ground state.", "r²SCAN+U+rVV10 can choose the wrong magnetic order, or give one to a crystal that really has none."], "caution": "Some of these results are doubtful; see the notes after them.", "structure": {"cell": {"a": 5.061, "b": 8.109, "c": 5.062, "beta": 102.58}, "sites": [["Zn", "2a", 0, 0, 0], ["Mo", "2d", 0, 0.5, 0.5], ["F", "4i", 0.254, 0, 0.7446], ["F", "8j", 0.2446, 0.3474, 0.7452]], "relaxed_in": "r²SCAN+U+rVV10 (U = 2.7 eV on Mo)", "starting_structure": "a calculated one from the Alexandria database"}, "values": {"electron_mass_mₑ": 42, "electron_masses_by_direction_mₑ": {"at 6° from [10−1]": 24, "at 6° from [101]": 35, "along b": "over 50"}, "electron_mass_within_layers_mₑ": 28, "electron_density_of_states_mass_mₑ": 32, "effective_density_of_conduction_states_at_300_K_per_cm3": 4.5e+21, "distance_to_the_next_conduction_band_of_its_spin_eV": 1.14, "hole_mass_mₑ": 8.7, "hole_masses_by_direction_mₑ": {"along [10−1]": 4.2, "along [101]": 9.4, "along b": "over 50"}, "hole_mass_within_layers_mₑ": 5.8, "hole_density_of_states_mass_mₑ": 9.3, "effective_density_of_valence_states_at_300_K_per_cm3": 7.1e+20, "distance_to_the_next_valence_band_of_its_spin_eV": 0.32}, "ground_state": {"method": "r²SCAN+U+rVV10", "program": "dft", "energy_above_hull_meV_per_atom": 52, "magnetic_order": "antiferromagnetic"}, "notes_on_the_results": {"notes": ["Electrons: 23.5 mₑ at 6° from [10−1], 34.6 at 6° from [101] and 10000 along b, with a harmonic mean of 41.9. Within the layers the mass runs from 23.5 mₑ at 6° from [10−1] to 34.6 at 6° from [101], with a harmonic mean of 28.0. Their density-of-states mass, with all bands and valleys, is 31.9 mₑ. At the edge's own wavevector, the next band of its spin lies 1.18 eV higher. Among the states within 0.1 eV of the edge, that vertical distance falls to about 1.14 eV.", "Holes: 4.23 mₑ along [10−1], 9.38 along [101] and 7300 along b, with a harmonic mean of 8.74. Within the layers the mass runs from 4.23 mₑ along [10−1] to 9.38 along [101], with a harmonic mean of 5.83. Their density-of-states mass, with all bands and valleys, is 9.25 mₑ. At the edge's own wavevector, the next band of its spin lies 0.48 eV lower. Among the states within 0.1 eV of the edge, that vertical distance falls to about 0.32 eV.", "The magnetic cell is twice as large as the crystal's primitive cell. That folds the bands, so the next band can be the same one, brought from another wavevector.", "The remaining notes are on the crystal's structure and ground state.", "The crystal lies 52 meV per atom above another structure of this formula, one from the Materials Project in space group R-3.", "The gap in r²SCAN+U+rVV10 may be too narrow, but a U on Mo or W can also open a gap in a crystal that is really a metal."], "on_the_method": {"known_error": "We have no test on magnets or on bands as narrow as its electrons' and holes', whose masses depend strongly on the functional and the U, and whose real carriers often hop as small polarons."}}, "run_times": {"this_property": ["r²SCAN+U+rVV10 single point with band energies, 5 runs (16 atoms, 192 k-points, spin-polarised): from 7 s (bands at 1 k-point) to 49 s (bands at 320 k-points) on 16 vCPUs, summing to 1.8 min.", "BoltzTraP2, band interpolation and Boltzmann transport (16 atoms, 6 bands, 180 irreducible k-points): 4 s on 4 vCPUs (AMD EPYC).", "Together these used 30 vCPU-minutes."]}}